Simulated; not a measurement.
{"formula": "PrRh3C", "space_group": "Pm-3m", "property": "electric field gradients and quadrupole couplings", "method": {"name": "r²SCAN", "program": "our DFT code", "known_error": "In our tests on 74 crystals, 83 quadrupole couplings of various elements lay typically 10% from the measured ones, and within 25% four times in five, though small ones can be far off."}, "notes": ["Vzz at other sites: Pr 0 by symmetry, C 0 by symmetry.", "In our tests on five metals of lanthanides with 4f in the core, each relaxed in both codes, our DFT code's and VASP's gradients at atoms other than the lanthanide and Pt differed by up to a quarter, and small ones and their asymmetries by more.", "The remaining notes are on the crystal's structure and ground state.", "Pr is calculated as trivalent, with its 4f electrons held in the core, so their moment and levels are left out. Its PAW file is pslibrary's, regenerated with an added f projector that was set by agreement with VASP."], "caution": "Some of these results are doubtful; see the notes after them.", "values": {"sites": null}, "structure": {"cell": {"a": 4.219}, "sites": [["Pr", "1a", 0, 0, 0], ["Rh", "3c", 0, 0.5, 0.5], ["C", "1b", 0.5, 0.5, 0.5]], "relaxed_in": "r²SCAN", "starting_structure": "a calculated one from the Materials Project"}, "ground_state": {"method": "r²SCAN", "program": "our DFT code", "energy_above_hull_meV_per_atom": 12, "magnetic_order_without_4f_moments": "none"}, "notes_on_the_results": {"notes": ["The gradients are for atoms at rest. Vzz is the tensor's principal value of largest size, in 10²¹ V/m², and η its asymmetry. None is given as a value, since a gradient at Rh didn't settle.", "The gradient at Rh didn't settle, since its Vzz of about −0.29 changes by 0.11 on a coarser mesh of k-points.", "At another element's site that isn't called unsure, a coarser mesh of k-points may change the gradient by up to a quarter, or by 0.04 × 10²¹ V/m² where it is small."]}, "run_times": {"this_property": ["Our DFT code, r²SCAN single point with electric field gradients, 2 runs (5 atoms): 8 s (2,916 k-points) and 13 s (5,324 k-points) on 4 vCPUs (AMD EPYC)."]}}